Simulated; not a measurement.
{"formula": "IrPdSn4", "space_group": "P4/mmm", "property": "plasma frequency and Fermi velocity", "method": {"name": "r²SCAN", "program": "The DFT code and BoltzTraP2 26.3.1", "known_error": "In our tests on 28 metals, its plasma frequencies missed the measured ones by 13% in the median and were mostly too high, most of all in the magnets Fe and FeSn, at 1.7 and 2.6 times the measured."}, "notes": ["BoltzTraP2 interpolated the bands from 968 irreducible k-points. The sums over the Fermi surface are at 300 K, without spin–orbit coupling. The plasma frequency is Drude's, unscreened. All electrons are taken to have one mean free path λ, which isn't calculated. Correlations that make electrons heavier are left out."], "values": {"plasma_frequency_eV": 5.13, "rms_fermi_velocity_1e5_m_per_s": 8.47, "resistivity_times_mean_free_path_1e-16_ohm_m2": 17.1, "lowest_plasma_frequency_eV": 4.71, "highest_plasma_frequency_eV": 5.32, "resistivity_times_mean_free_path_along_best_axis_1e-16_ohm_m2": 16.1, "resistivity_times_mean_free_path_along_worst_axis_1e-16_ohm_m2": 19.8}, "structure": {"cell": {"a": 4.538, "c": 6.396}, "sites": [["Ir", "1a", 0, 0, 0], ["Pd", "1d", 0.5, 0.5, 0.5], ["Sn", "4i", 0, 0.5, 0.2467]], "relaxed_in": "r²SCAN", "starting_structure": "a calculated one from the Alexandria database"}, "ground_state": {"method": "r²SCAN", "program": "dft", "energy_above_hull_meV_per_atom": 0, "magnetic_order": "none"}, "notes_on_the_results": {"notes": ["The plasma frequency is 5.32 eV in the ab plane and 4.71 along c, with a root mean square of 5.13. On their own k-mesh, these sums have 0.31 states per eV and atom at the Fermi level.", "The resistivity times λ is 16.1 × 10⁻¹⁶ Ω m² in the ab plane and 19.8 along c, with a harmonic mean of 17.1."]}, "run_times": {"this_property": ["r²SCAN single point with band energies, 2 runs (6 atoms, 360 k-points): 13 s (bands at 63 k-points) and 15 s (bands at 160 k-points) on 4 vCPUs (AMD EPYC).", "r²SCAN single point with band energies, 5 runs (6 atoms, 360 k-points): from 7 s (bands at 366 k-points) to 13 s (bands at 968 k-points) on 16 vCPUs (AMD EPYC), summing to 50 s.", "BoltzTraP2, band interpolation and Boltzmann transport, 4 runs (6 atoms, 6 bands): from 12 s (63 irreducible k-points) to 21 s (968 irreducible k-points) on 4 vCPUs (AMD EPYC), summing to 62 s.", "Together these used 19 vCPU-minutes."]}}